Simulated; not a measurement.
{"formula": "Cs2Ag2ThSe4", "space_group": "C2/m", "property": "phonon spectrum", "method": {"name": "harmonic phonons by finite displacements in r²SCAN+rVV10", "program": "The DFT code for the forces and phonopy 4.13 for the interpolation, with our own scripts for the force constants and sums", "known_error": "In our tests of r²SCAN on insulators without moments, the highest optical frequency at Γ, without any longitudinal shift, was typically 1.3% from the measured one (91 crystals) and the entropy at 298 K 1.2% (62), with nine in ten within about 6 and 4%, but one soft polar mode was 30% too low."}, "notes": ["The force constants are from frozen waves at 6 distinct wavevectors, on a superlattice that is at least 8 Å across.", "The LO–TO splitting is from Born charges and ε∞ found by perturbation theory with r²SCAN.", "The optical frequencies at Γ are without the shift of the longitudinal modes.", "On a superlattice under 10 Å across the displacements may be off by 5% or more, since it has few of the long waves on which they rest.", "The sums over the modes are given whether or not the crystal survives to each temperature, and leave out anharmonicity and thermal expansion.", "An instability between the calculated wavevectors could be missed, as could a weak one to a uniform strain.", "The Debye temperature is that of a Debye spectrum with the same mean frequency, and can lie far from the usual one, which rests on the sound waves.", "The dispersion's lines are in the reciprocal axes of the conventional cell, and run from Γ up to the wave that doubles the primitive cell. A point with * is interpolated, which is least sure for the lowest branches, and can make a real mode imaginary. At ζ = 0 the longitudinal modes have their shift for that direction. On a superlattice under 10 Å across, a low mode with * can be off by half or more, as one was in our test of HfVGe.", "Wavevectors q are in the reciprocal axes of the conventional cell.", "The vibrations are calculated without spin–orbit coupling, which can shift them with such heavy atoms.", "The remaining notes are on the crystal's structure and ground state.", "r²SCAN+rVV10 puts Cu's and Ag's filled d levels too high, so such a compound's gap is typically 0.6 to 1.1 eV too narrow, and can close."], "structure": {"cell": {"a": 15.749, "b": 4.342, "c": 8.445, "beta": 108.78}, "sites": [["Cs", "4i", 0.1367, 0, 0.5685], ["Ag", "4i", 0.3174, 0, 0.0152], ["Th", "2a", 0, 0, 0], ["Se", "4i", 0.192, 0, 0.1809], ["Se", "4i", 0.4856, 0, 0.2271]], "relaxed_in": "r²SCAN+rVV10", "starting_structure": "a calculated one from the Alexandria database"}, "values": {"has_imaginary_modes": false, "highest_frequency_cm-1": 196, "optical_frequencies_at_gamma_cm-1": [45, 50, 52, 55, 56, 61, 64, 64, 75, 76, 80, 84, 122, 125, 130, 131, 131, 137, 143, 145, 156, 163, 170, 178], "highest_longitudinal_frequency_at_gamma_cm-1": 196, "frequencies_at_zone_boundary_cm-1": {"q = (0, 0, 1/2)": [19, 27, 45, 46, 48, 49, 52, 56, 59, 60, 65, 71, 75, 79, 88, 121, 126, 130, 131, 132, 138, 143, 145, 158, 163, 179, 189], "q = (1, 0, 1/2)": [34, 34, 35, 37, 46, 47, 56, 57, 61, 66, 69, 71, 74, 76, 86, 124, 125, 126, 132, 142, 144, 146, 147, 150, 173, 176, 185], "q = (1, 0, 0)": [35, 35, 35, 37, 46, 53, 54, 59, 60, 63, 63, 73, 75, 77, 82, 124, 125, 127, 132, 142, 144, 144, 147, 160, 169, 178, 183], "q = (1/2, 1/2, 1/2)": [44, 47, 51, 52, 57, 58, 60, 62, 64, 67, 68, 69, 77, 84, 98, 124, 132, 134, 140, 144, 145, 152, 153, 155, 162, 165, 177], "q = (1/2, 1/2, 0)": [46, 49, 51, 57, 57, 58, 60, 63, 63, 65, 67, 69, 73, 80, 100, 123, 133, 134, 139, 145, 146, 152, 152, 154, 162, 169, 177]}, "dispersion_cm-1": {"(ζ, 0, 0)": {"ζ = 0": [0, 0, 0, 45, 50, 52, 55, 56, 61, 64, 66, 75, 76, 80, 84, 122, 130, 131, 131, 135, 143, 145, 145, 156, 167, 178, 195], "ζ = 1/2*": [19, 19, 35, 44, 47, 48, 55, 59, 60, 62, 67, 69, 76, 81, 84, 122, 127, 129, 132, 139, 144, 144, 147, 158, 168, 178, 189], "ζ = 1": [35, 35, 35, 37, 46, 53, 54, 59, 60, 63, 63, 73, 75, 77, 82, 124, 125, 127, 132, 142, 144, 144, 147, 160, 169, 178, 183]}, "(0, ζ, 0)": {"ζ = 0": [0, 0, 0, 45, 50, 52, 55, 56, 61, 64, 64, 75, 76, 80, 84, 125, 128, 131, 131, 137, 143, 145, 156, 163, 170, 178, 179], "ζ = 1/2*": [45, 49, 52, 56, 58, 59, 60, 62, 62, 64, 67, 69, 72, 81, 100, 123, 132, 133, 141, 142, 148, 152, 152, 153, 163, 169, 177], "ζ = 1": [35, 35, 35, 37, 46, 53, 54, 59, 60, 63, 63, 73, 75, 77, 82, 124, 125, 127, 132, 142, 144, 144, 147, 160, 169, 178, 183]}, "(0, 0, ζ)": {"ζ = 0": [0, 0, 0, 45, 50, 52, 55, 56, 61, 64, 64, 75, 76, 81, 95, 122, 125, 130, 131, 131, 137, 143, 145, 156, 163, 178, 189], "ζ = 1/4*": [13, 18, 30, 44, 50, 51, 55, 56, 58, 60, 65, 72, 76, 86, 89, 122, 125, 130, 131, 131, 137, 143, 145, 157, 163, 179, 189], "ζ = 1/2": [19, 27, 45, 46, 48, 49, 52, 56, 59, 60, 65, 71, 75, 79, 88, 121, 126, 130, 131, 132, 138, 143, 145, 158, 163, 179, 189]}}, "density_of_states": {"bin_width_cm-1": 10, "percent_of_modes": [0, 0, 1, 3, 8, 14, 15, 8, 4, 2, 0, 0, 7, 9, 9, 7, 6, 4, 2, 0]}, "mean_frequency_cm-1": 99, "mean_frequency_by_element_cm-1": {"Cs": 61, "Ag": 78, "Th": 95, "Se": 130}, "debye_temperature_of_the_mean_frequency_K": 191, "widest_gap_cm-1": 21, "branch_groups": [{"branches": 15, "range_cm-1": [0, 100], "kinetic_energy_percent": {"Cs": 39, "Ag": 31, "Se": 16, "Th": 14}}, {"branches": 12, "range_cm-1": [121, 196], "kinetic_energy_percent": {"Se": 80, "Ag": 11}}], "zero_point_energy_meV_per_atom": 18.5, "vibrational_free_energy_meV_per_atom": {"50 K": 17, "100 K": 9, "200 K": -22, "298 K": -65, "600 K": -241, "1000 K": -534}, "vibrational_entropy_J_per_K_mol_atoms": {"50 K": 9.3, "100 K": 21.5, "200 K": 37.0, "298 K": 46.6, "600 K": 63.9, "1000 K": 76.6}, "isochoric_heat_capacity_J_per_K_mol_atoms": {"50 K": 13.8, "100 K": 20.7, "200 K": 23.7, "298 K": 24.4, "600 K": 24.8, "1000 K": 24.9}, "isochoric_specific_heat_at_298_K_J_per_g_K": 0.213, "mean_on_site_force_constant_N_per_m": {"Cs": 32, "Ag": 47, "Th": 153, "Se": 86}, "rms_displacement_along_one_axis_at_298_K_Å": {"Cs": 0.136, "Ag": 0.141, "Th": 0.092, "Se": 0.109}, "rms_displacement_along_one_axis_at_0_K_Å": {"Cs": 0.047, "Ag": 0.05, "Th": 0.032, "Se": 0.045}, "rms_displacement_by_axis_at_298_K_Å": {"Cs": {"a": 0.137, "b": 0.144, "c": 0.13}, "Ag": {"a": 0.131, "b": 0.139, "c": 0.152}, "Th": {"a": 0.093, "b": 0.084, "c": 0.099}, "Se": {"a": 0.108, "b": 0.109, "c": 0.113}}}, "ground_state": {"method": "r²SCAN+rVV10", "program": "dft", "energy_above_hull_meV_per_atom": 0, "magnetic_order": "none"}, "notes_on_the_results": {"notes": ["The zone's boundary is listed only where a wave doubles the cell. The softest mode there has 30% of its kinetic energy on Se, 29% on Ag, 21% on Th and 20% on Cs, and moves the atoms mostly along b."]}, "run_times": {"this_property": ["r²SCAN+rVV10 single point (9 atoms, 96 k-points): 39 s on 4 vCPUs (Intel Xeon).", "r²SCAN+rVV10 single point, 85 runs: from 9 s (9 atoms, 96 k-points) to 82 s (18 atoms, 48 k-points) on 16 vCPUs, summing to 51 min.", "r²SCAN DFPT permittivity and Born charges with their ground state (9 atoms, 60 k-points, further k-points of its own for the field's response): 62 s on 16 vCPUs (Intel Xeon).", "phonopy, phonon spectrum and thermal properties from given force constants (9 atoms): 3 s on 4 vCPUs (AMD EPYC).", "phonopy, phonon density of states from given force constants (9 atoms): 2 s on 4 vCPUs (AMD EPYC).", "phonopy, phonon dispersion from given force constants (9 atoms): 2 s on 4 vCPUs (AMD EPYC).", "Together these used 14 vCPU-hours."]}}